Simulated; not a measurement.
{"formula": "ZnVO(PO4)", "space_group": "C2/c", "property": "orbital make-up of the electronic states", "method": {"name": "r²SCAN+U (U = 1 eV on V), with Löwdin's projections of the states", "program": "our DFT code", "known_error": "In our tests on eleven compounds of Cr to Ni, VASP's U, which acts on other orbitals than our DFT code's, gave the d states 1 to 9 points more of the valence edge, in one made the lowest empty state another band's, and moved the d states' centre up by up to 0.4 eV and the anion's p down by up to 0.6 in the five where those were compared, while another choice of orbitals often changes a share by 10 to 60% of itself."}, "notes": ["Our DFT code projects the states on free atoms' orbitals, made orthogonal by Löwdin's method, and our own script averages over energy, so counts and shares are approximate.", "A shell's centre is the mean energy of the middle 80% of its filled states, over all its element's atoms, and its marks are the means around their 10% and 90% points. Its count includes its share of the bonds, so a formally empty shell has one too.", "What a shell has below the lowest energy that is counted, as in the 2s bands of N, O and F, is left out, so its count can be short.", "In our tests against measurement (in arXiv:1505.05245 and arXiv:2007.11150), r²SCAN put the d states of Zn and Cd 1.6 to 3.2 eV too high.", "Energies are from the valence-band top, and states are counted down to −12 eV, or −17 for Zn 3d. A shell may have gaps between its marks, so its centre is a mean and needn't be a level. Weight in a distant band can pull a mark far out, and the centre too.", "The U lowers the filled states of the shell that it acts on and raises the empty ones, so these figures depend on its size.", "The shares of the highest filled and the lowest empty state are means over any states that are degenerate with them. Those within 0.3 eV can differ, since a flatter band nearby can outweigh that state.", "The rest of the states lies in shells that aren't named, such as most elements' outer s, or in no orbital, as between the atoms. Most metals' empty p shells aren't projected on, so their neighbours' counts and shares take in part of that weight.", "The remaining notes are on the crystal's structure and ground state.", "In our tests on oxides, the gap in r²SCAN with a U missed measured ones by 0.5 eV on average, and was about as often too wide as too narrow.", "r²SCAN+U can choose the wrong magnetic order, or give one to a crystal that really has none."], "caution": "The crystal's structure or ground state is in some doubt; see the notes after the results.", "structure": {"cell": {"a": 7.268, "b": 8.1, "c": 7.074, "beta": 118.06}, "sites": [["Zn", "4e", 0, 0.3139, 0.25], ["V", "4a", 0, 0, 0], ["P", "4e", 0, 0.6428, 0.25], ["O", "4e", 0, 0.0865, 0.25], ["O", "8f", 0.0209, 0.2521, 0.5819], ["O", "8f", 0.1831, 0.4841, 0.8541]], "relaxed_in": "r²SCAN+U (U = 1 eV on V)", "starting_structure": "a calculated one from the Materials Project"}, "values": {"filled_shells": {"Zn 3d": {"electrons_per_atom": 9.9, "centre_eV": -6.3, "lower_mark_eV": -7.4, "upper_mark_eV": -4.3}, "V 3d": {"electrons_per_atom": 3.1, "centre_eV": -2.25, "lower_mark_eV": -6.7, "upper_mark_eV": -0.1}, "P 3p": {"electrons_per_atom": 1.0, "centre_eV": -7.32, "lower_mark_eV": -8.3, "upper_mark_eV": -4.5}, "O 2p": {"electrons_per_atom": 5.1, "centre_eV": -4.91, "lower_mark_eV": -8.3, "upper_mark_eV": -2.5}}, "shares_within_0.3_eV_of_the_valence_band_top_percent": {"V 3d": 77, "O 2p": 16, "the rest": 7}, "shares_within_0.3_eV_of_the_conduction_band_bottom_percent": {"V 3d": 91, "O 2p": 7, "the rest": 1}, "shares_of_the_highest_filled_state_percent": {"V 3d": 74, "O 2p": 19, "the rest": 7}, "shares_of_the_lowest_empty_state_percent": {"V 3d": 95, "O 2p": 3, "P 3p": 1, "the rest": 1}}, "ground_state": {"method": "r²SCAN+U", "program": "our DFT code", "energy_above_hull_meV_per_atom": 24, "magnetic_order": "antiferromagnetic"}, "notes_on_the_results": {"notes": ["The remaining notes are on the crystal's structure and ground state.", "The electrons with a U may settle in several states, and this is the lowest that a search found in this cell."]}, "run_times": {"this_property": ["Our DFT code, r²SCAN+U single point with density of states (32 atoms, 48 k-points, 567-point k-mesh for the density of states, spin-polarised): 98 s on 16 vCPUs (AMD EPYC)."]}}